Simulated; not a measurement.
{"step": "Ti(CH3CH(CH3)O)4(NH)* → Ti(CH3CH(CH3)OH)(CH3CH(CH3)O)3N*", "face": "TiN(100)", "about": "Part of a network of reactions for the thermal atomic layer deposition of TiN on itself. The slab was cut from the crystal at rev-vdW-DF2's lattice (a = 4.230 Å), and is 6.4 Å thick, with its lowest 50% of atoms held and N and Ti outermost. In rev-vdW-DF2 it had the lowest surface energy of 6 endings with the film's own formula, of 6 low-index faces that aren't polar, each in its smallest cell. In rev-vdW-DF2's tests of this slab with Cl, CO and an adatom, a finer k-mesh than the energies' moved an energy of adsorption by up to 0.03 eV (1.4%), a wider cell (where the site was the same) by 0.010 eV (0.5%), and more held layers by 0.12 eV (6.2%), where the percentages are of those energies' mean size. Its low work function can bring the program's warning of density in the vacuum, but 7.5 Å more vacuum moved the energies of NH₃, NH₂ and Br by under 0.001 eV (0.1% of their binding). Vibrations are taken on a rigid slab, so by the reduced mass the stretch of a bond to one of its N, other than H's, can be a quarter or more too low.", "method": "Plane-wave PAW DFT in our DFT code. rev-vdW-DF2 made the structures and vibrations, from starts that learned potentials proposed, and r²SCAN+rVV10, optB88-vdW and RPBE are single points on those structures. optB88-vdW is close kin to rev-vdW-DF2, so their agreement shows little, and RPBE has no dispersion, so it binds large fragments too weakly. A star marks what is adsorbed. Each fragment is alone in its cell on a clean face, where a film that grows is crowded and rough. Energies are electronic, with no zero-point energy unless they say so. The slab is Ti60N60, with its lowest 60 atoms held, in a cell of 1.34 nm² by 27.5 Å, with a dipole correction. Its k-mesh is 2×2 shifted for structures and 2×2 shifted for energies, which are extrapolated from a Gaussian smearing of 0.2 eV. Each energy had a search for lower electronic states. rev-vdW-DF2's also tested for a magnet, and the other methods have spin only where it found one. Wavenumbers are with the slab held still, so by the reduced mass the stretch of a bond to one of its atoms is too low, by up to about half where that atom is much the lighter. Reactants and products are each at their lowest found, and apart, from runs that aren't among those timed here. Atoms count as bonded within 1.22 times the sum of their covalent radii plus 0.1 Å, and hollows of different stacking aren't told apart.", "search": "The learned potential PET-MAD began 18 scans and 40 guesses with the bonds half made, and refined the lowest, which it also tried at 24 other places. Another learned potential climbed from 32 copies of the lowest tops. DFT tried 3 of the lowest paths, and a lower one may exist. Moves between sites and conformers are taken to be faster than the step. One calculator jumped between all these structures, which is the likely cause of any warning on its trajectory's energy.", "known_errors": ["Against 15 barriers of small molecules on Ru, Rh, Ir and NiAl, derived from measurements (three are those of functionals that match molecular beams, one of them RPBE), the mean absolute error was 0.41 eV (46% of the mean size) in rev-vdW-DF2, 0.50 (55%) in r²SCAN+rVV10, 0.35 (39%) in optB88-vdW and 0.16 (18%) in RPBE. On average rev-vdW-DF2 put the 7 from the gas 0.56 eV (77%) too low, the 5 splittings on the surface 0.29 eV (31%) too low and the 3 recombinations 0.28 eV (22%) too high. In rev-vdW-DF2, 29 differences between them of over 0.2 eV (0.87 on average) were 58% off, and 86% had the right sign. So rev-vdW-DF2 missed our pass mark (0.2 eV and 25%, with differences under 50% off and 85% right in sign). RPBE met it. Trends between faces are barely tested. No measured case had a halogen, a precursor or a large ligand, or was on Mo or a silicide.", "In all 26 whole reactions that were checked against tabulated enthalpies (of metal halides, carbonyls and RuO₄), all four methods put the way from the gaseous precursor to the film too far uphill, by a mean 1.6 to 1.9 eV a molecule (47% to 57% of the mean size). Their spread doesn't show this error, and how it's shared among the steps is unknown.", "A random 162 steps were searched again on PET-MAD alone, about three times as hard and from another seed. In rev-vdW-DF2 its top was over 0.1 eV lower (about 14% of a typical barrier) in 24, and that much higher in 11. Only 10 of the lower ones were converged saddles that lead to the products, and those were at most 0.5 eV lower.", "As a test of the program alone, VASP made r²SCAN+rVV10 single points on the same structures for 1099 steps of smaller fragments without spin. Its barriers differed from our DFT code's by a mean 0.004 eV (0.6% of their mean size), and by at most 0.03."], "outcome": "The top is a saddle that was converged on DFT's forces, with a negative curvature along its mode. DFT relaxations from its two sides gave the structures before and after it. Those could stop at 0.05 eV/Å, so either may be a shelf and no true minimum.", "top_above_the_reactants_eV": {"rev-vdW-DF2": 1.38, "r²SCAN+rVV10": 1.47, "optB88-vdW": 1.42, "RPBE": 1.29, "range": "0.18 eV, 13% of their mean size (0.09 eV without RPBE)"}, "reaction_energy_eV": {"rev-vdW-DF2": 1.15, "r²SCAN+rVV10": 1.24, "optB88-vdW": 1.17, "RPBE": 1.02, "range": "0.22 eV, 19% of their mean size (0.09 eV without RPBE)", "signs": "agree"}, "rates": {"about": "By transition-state theory, at kT/h over the highest in free energy of the top and the two sides, with no tunnelling, diffusion or count of equivalent paths. Where two fragments meet, a constant is per site, and is to be multiplied by both coverages. The adsorbate's atoms vibrate harmonically on a rigid slab, with imaginary modes and those under 50 cm⁻¹ raised to that, which understates the entropy of what is loosely bound.", "°C": [200, 300, 400], "forward": {"rev-vdW-DF2_zero_point_change_to_the_top_eV": -0.06, "rev-vdW-DF2_prefactor_over_the_top_at_300_°C_per_s": "4.0e+12", "log10_rate_constant_per_s": {"rev-vdW-DF2": [-1.4, 1.0, 2.7], "r²SCAN+rVV10": [-2.4, 0.2, 2.0], "optB88-vdW": [-1.9, 0.6, 2.4], "RPBE": [-0.5, 1.8, 3.4], "range": [1.9, 1.6, 1.4], "range_without_RPBE": [1.0, 0.8, 0.7]}}, "backward": {"rev-vdW-DF2_zero_point_change_to_the_top_eV": -0.13, "rev-vdW-DF2_prefactor_over_the_top_at_300_°C_per_s": "7.6e+12", "log10_rate_constant_per_s": {"rev-vdW-DF2": [11.8, 12.1, 12.2], "r²SCAN+rVV10": [11.8, 12.1, 12.2], "optB88-vdW": [11.6, 11.9, 12.1], "RPBE": [11.3, 11.6, 11.9], "range": [0.5, 0.5, 0.3], "range_without_RPBE": [0.2, 0.2, 0.1]}}}, "in_rev-vdW-DF2": {"apart": {"Ti(CH3CH(CH3)O)4(NH)*": "Ti to 1 N and 4 Ti; O to 1 Ti (×3); N to 1 Ti", "Ti(CH3CH(CH3)OH)(CH3CH(CH3)O)3N*": "Ti to 1 N and 3 Ti; O to 1 Ti (×3); N to 1 Ti"}, "along_the_path": {"before": {"eV_against_the_top_on_the_structures_mesh": -1.38, "parting_N46–H47_Å": 1.02, "forming_O23–H47_Å": 3.49, "bonded": "Ti to 1 N and 4 Ti; O to 1 Ti (×3); N to 1 Ti"}, "top": {"eV_against_the_top_on_the_structures_mesh": 0.0, "parting_N46–H47_Å": 1.46, "forming_O23–H47_Å": 1.14, "bonded": "Ti to 1 N and 4 Ti; O to 1 Ti (×3); N to 1 Ti"}, "after": {"eV_against_the_top_on_the_structures_mesh": -0.02, "parting_N46–H47_Å": 1.74, "forming_O23–H47_Å": 1.03, "bonded": "Ti to 1 N and 4 Ti; O to 1 Ti (×3); N to 1 Ti"}}, "at_the_top": {"bonds_to_the_slab_Å": {"Ti1–N(s)": [2.23], "Ti1–Ti(s)": [2.94, 3.02, 3.2, 3.38], "O12–Ti(s)": [2.12], "O23–Ti(s)": [2.19], "O34–Ti(s)": [2.03], "N46–Ti(s)": [1.85]}, "own_bonds_Å": {"C2–C6": 1.52, "C6–C8": 1.53, "Ti1–O12": 1.94, "C6–O12": 1.44, "C13–C17": 1.52, "C17–C19": 1.52, "Ti1–O23": 2.4, "C17–O23": 1.45, "C24–C28": 1.53, "C28–C30": 1.53, "Ti1–O34": 2.11, "C28–O34": 1.43, "C35–C39": 1.53, "C39–C41": 1.53, "Ti1–O45": 1.86, "C39–O45": 1.41, "Ti1–N46": 1.86, "Ti1–H47": 2.1}, "bader_charge_e": -1.24, "bader_charges_e": {"Ti1": 2.05, "C2": 0.01, "C6": 0.52, "C8": 0.01, "O12": -1.15, "C13": 0.01, "C17": 0.48, "C19": 0.01, "O23": -1.15, "C24": 0.02, "C28": 0.52, "C30": -0.01, "O34": -1.16, "C35": 0.03, "C39": 0.56, "C41": 0.02, "O45": -1.11, "N46": -1.29}, "work_function_eV": {"clean": 3.18, "with_it": 2.93}, "d_band_centre_of_the_bonded_atoms_when_clean_eV": 0.79, "largest_move_of_a_slab_atom_Å": 0.42, "wavenumbers_cm-1": "626i 44 50 59 65 65 70 75 85 97 99 109 124 134 139 146 156 164 168 181 191 197 222 232 236 247 251 257 268 287 299 309 312 323 351 351 368 391 402 412 425 426 430 456 466 518 543 569 584 661 706 808 815 823 831 883 887 894 896 899 904 907 910 920 922 928 977 1088 1091 1095 1103 1106 1111 1113 1123 1140 1143 1148 1150 1194 1303 1310 1313 1316 1316 1321 1323 1326 1328 1335 1336 1337 1338 1343 1346 1359 1413 1417 1419 1423 1427 1430 1431 1432 1437 1437 1440 1444 1451 1462 1465 1472 1641 2816 2866 2873 2904 2911 2916 2926 2928 2935 2937 2940 2942 2970 2971 2975 2982 2988 2990 2997 3004 3004 3014 3018 3021 3021 3023 3026 3027", "structure_Å": "Ti1 0.00 0.00 2.30; C2 -2.67 -2.96 3.30; H3 -2.80 -3.69 4.12; H4 -3.08 -3.41 2.38; H5 -3.25 -2.06 3.55; C6 -1.20 -2.62 3.13; H7 -0.84 -2.15 4.06; C8 -0.34 -3.86 2.88; H9 -0.81 -4.53 2.13; H10 0.68 -3.58 2.58; H11 -0.27 -4.46 3.80; O12 -1.02 -1.64 2.10; C13 3.26 2.98 3.31; H14 3.53 3.58 4.20; H15 3.76 2.01 3.38; H16 3.65 3.52 2.42; C17 1.75 2.82 3.21; H18 1.38 2.32 4.13; C19 1.01 4.14 3.05; H20 1.03 4.70 4.00; H21 1.50 4.77 2.29; H22 -0.03 3.96 2.77; O23 1.41 1.93 2.12; C24 -2.83 3.01 3.34; H25 -1.89 3.51 3.61; H26 -3.54 3.16 4.16; H27 -3.25 3.48 2.44; C28 -2.60 1.52 3.10; H29 -2.15 1.09 4.01; C30 -3.92 0.78 2.84; H31 -3.73 -0.23 2.46; H32 -4.55 1.35 2.13; H33 -4.50 0.70 3.77; O34 -1.64 1.30 2.06; C35 -0.03 0.90 6.43; H36 -1.12 1.01 6.43; H37 0.30 0.63 7.45; H38 0.42 1.87 6.17; C39 0.40 -0.17 5.42; H40 -0.06 -1.13 5.74; C41 1.92 -0.37 5.40; H42 2.27 -0.75 6.38; H43 2.21 -1.07 4.61; H44 2.43 0.59 5.21; O45 -0.10 0.16 4.15; N46 1.77 -0.54 2.08; H47 1.90 0.90 2.21; Ti(s) 1.20 2.12 -0.05; Ti(s) 1.95 -0.85 0.27; Ti(s) -1.78 1.38 0.03; Ti(s) -1.03 -1.63 -0.02; N(s) 0.06 0.24 0.08"}}, "run_times": ["a search for a fragment's poses with the learned potential PET-MAD (167 atoms): 3,079 s on 16 vCPUs (Intel Xeon).", "a search for a step's saddles with the learned potential PET-MAD (167 atoms): 1,935 s on 16 vCPUs (AMD EPYC).", "rev-vdW-DF2 search for a saddle and its ends in our DFT code, with the learned potential PET-MAD choosing the steps (167 atoms): 1,403 s on 16 vCPUs (AMD EPYC).", "rev-vdW-DF2 relaxation of a slab in our DFT code (120 atoms): 53 s on 16 vCPUs (AMD EPYC).", "rev-vdW-DF2 single point on a slab in our DFT code, with a search for lower electronic states, 3 runs (120 to 167 atoms): 42 to 1,326 s each on 16 vCPUs (AMD EPYC, Intel Xeon).", "r²SCAN+rVV10 single point on a slab in our DFT code, with a search for lower electronic states, 2 runs (120 to 167 atoms): 241 to 413 s each on 16 vCPUs (AMD EPYC, Intel Xeon).", "optB88-vdW single point on a slab in our DFT code, with a search for lower electronic states, 2 runs (120 to 167 atoms): 58 to 142 s each on 16 vCPUs (AMD EPYC, Intel Xeon).", "RPBE single point on a slab in our DFT code, with a search for lower electronic states, 2 runs (120 to 167 atoms): 42 to 65 s each on 16 vCPUs (AMD EPYC, Intel Xeon).", "searches for saddles and their ends with a learned potential, and not DFT (167 atoms): 29 s on one shared H100.", "rev-vdW-DF2 force constants of an adsorbate by finite differences in our DFT code, 8 runs (167 atoms): 894 to 3,276 s each on 16 vCPUs (AMD EPYC, Intel Xeon)."]}